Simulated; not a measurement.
{"formula": "Y2NiPdO6", "space_group": "C2/m", "property": "electric field gradients and quadrupole couplings", "method": {"name": "r²SCAN+U (U = 2.4 eV on Ni)", "program": "our DFT code", "known_error": "In our tests on 74 crystals, none a known magnet or with a U, 83 quadrupole couplings lay typically 10% from the measured ones, but small ones can be far off, and in four salts with nearly degenerate d orbitals Fe's Mössbauer splittings were mostly 1.6 to 3 times too large."}, "notes": ["The gradients are for atoms at rest. Vzz is the tensor's principal value of largest size. A coupling is the size of eQVzz/h, for the isotope's tabulated quadrupole moment Q (Stone, IAEA, INDC(NDS)-0833, 2021). A site's number counts its element's sites in the structure's order.", "The gradient at Ni is less sure than the known error says. In our repeats of gradients over 0.3 × 10²¹ V/m² that passed our other checks, our DFT code's and VASP's sizes differed by over a quarter at 17 of 48 sites of Ni and 12 of 44 of Ir, against 4% of all others.", "The gradients are those of the magnetic state, whose order, uneven filling of the orbitals or slight distortion can give a site a gradient or an asymmetry that the structure's symmetry forbids. Where it makes a site's atoms differ, the largest is given. An NQR line leaves out the hyperfine field of that order, which would split it.", "The remaining notes are on the crystal's structure and ground state.", "In our tests on oxides of divalent Mn or Ni, the gap in r²SCAN with a U was mostly too narrow, by up to 1.8 eV.", "r²SCAN+U can choose the wrong magnetic order, or give one to a crystal that really has none."], "structure": {"cell": {"a": 9.554, "b": 5.359, "c": 5.436, "beta": 124.51}, "sites": [["Y", "4i", 0.2508, 0, 0.7756], ["Ni", "2a", 0, 0, 0], ["Pd", "2d", 0, 0.5, 0.5], ["O", "4i", 0.255, 0, 0.3714], ["O", "8j", 0.0709, 0.2503, 0.8202]], "relaxed_in": "r²SCAN+U (U = 2.4 eV on Ni)", "starting_structure": "a calculated one from the Alexandria database"}, "values": {"sites": {"Y": {"Vzz_1e21_V_per_m2": -9.33, "asymmetry": 0.64}, "Ni": {"Vzz_1e21_V_per_m2": 4.79, "asymmetry": 0.09, "isotope": "61Ni", "quadrupole_coupling_size_MHz": 18.8, "highest_NQR_line_MHz": 9.4}, "Pd": {"Vzz_1e21_V_per_m2": null}, "O1": {"Vzz_1e21_V_per_m2": 12.3, "asymmetry": 0.04, "Vzz_axis": "towards a neighbouring Pd", "isotope": "17O", "quadrupole_coupling_size_MHz": 7.61, "highest_NQR_line_MHz": 2.28}, "O2": {"Vzz_1e21_V_per_m2": 11.0, "asymmetry": 0.05, "Vzz_axis": "towards a neighbouring Pd", "isotope": "17O", "quadrupole_coupling_size_MHz": 6.8, "highest_NQR_line_MHz": 2.04}}}, "ground_state": {"method": "r²SCAN+U", "program": "our DFT code", "energy_above_hull_meV_per_atom": 74, "magnetic_order": "antiferromagnetic"}, "notes_on_the_results": {"notes": ["In 10²¹ V/m², Vzz comes out as +2.54 (asymmetry 0.34) at Pd. That isn't given as a value, since it's what is left of large parts that cancel, on which our codes have disagreed.", "By Löwdin's projections, O1's p orbital along the axis of Vzz holds 1.49 electrons, and the two across it 1.77 each on average; O2's p orbital along the axis of Vzz holds 1.51 electrons, and the two across it 1.76 each on average. These counts move charge from anions to cations, so they compare only between sites with like neighbours, and to about 0.03 electron. In our tests such counts followed large changes of a gradient, but not always those of about 10%.", "The remaining notes are on the crystal's structure and ground state.", "Another structure of this formula, one from Alexandria in space group P2_1/c, lies 70 meV per atom below the crystal."]}, "run_times": {"this_property": ["Our DFT code, r²SCAN+U single point with electric field gradients (20 atoms, 192 k-points, spin-polarised): 23 s on 16 vCPUs (AMD EPYC).", "Our DFT code, r²SCAN+U single point (20 atoms, 192 k-points, spin-polarised): 31 s on 16 vCPUs (AMD EPYC).", "Together these used 14 vCPU-minutes."]}}